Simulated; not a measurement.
{"formula": "Mg2MnAsO6", "space_group": "P1", "property": "magnetic ground state among collinear orders", "method": {"name": "r²SCAN+U (U = 1.7 eV on Mn)", "program": "dft", "known_error": "On oxides and halides with a U in our tests, it told rightly whether a magnet has a net moment or is an antiferromagnet in 158 of 184, missed measured ordered moments by 0.3 μB on average, and gave an order to 10 of 11 that really have none. Its competing phases and elements may have used any of our builds. Put on one zero, their energies agreed within 0.13 meV per atom in nine of ten, but about one magnetic run in fifty ended in another state."}, "notes": ["The moments are spins alone, and a site's is that within a sphere whose radius is about 0.4 of its atom's shortest bond.", "A label such as O6 counts that element's sites, in the structure's order.", "In our tests on oxides, the gap in r²SCAN with a U missed measured ones by 0.5 eV on average, and was about as often too wide as too narrow."], "caution": "Some of these results are doubtful; see the notes after them.", "structure": {"cell": {"a": 4.936, "b": 5.054, "c": 5.236, "alpha": 62.54, "beta": 89.83, "gamma": 61.69}, "sites": [["Mg", "1a", 0, 0, 0], ["Mg", "1a", 0.4881, 0.0138, 0.4838], ["Mn", "1a", 0.2749, 0.4451, 0.8553], ["As", "1a", 0.7862, 0.4241, 0.3743], ["O", "1a", 0.0536, 0.2727, 0.1611], ["O", "1a", 0.1624, 0.2637, 0.6544], ["O", "1a", 0.424, 0.5209, 0.1594], ["O", "1a", 0.5695, 0.5253, 0.65], ["O", "1a", 0.697, 0.8619, 0.1847], ["O", "1a", 0.8845, 0.973, 0.6316]], "relaxed_in": "r²SCAN+U (U = 1.7 eV on Mn)", "starting_structure": "a calculated one from the Alexandria database"}, "values": {"magnetic_order": "antiferromagnetic", "kind_of_order_is_decided_in_this_method": true, "net_moment_μB_per_formula_unit": 0.0, "site_moments_μB": {"Mn": [3.32, -3.32], "O6": [0.06, -0.06]}, "list_of_orders": [{"order": "the ground state's order (spins opposed in none of the Mn–Mn pairs at 4.94 Å, all at 5.05 Å and none at 5.24 Å)", "energy_meV_per_magnetic_atom": -5.8}, {"order": "spins opposed in all of the Mn–Mn pairs at 4.94 Å, none at 5.05 Å and none at 5.24 Å", "energy_meV_per_magnetic_atom": -4.8}, {"order": "spins opposed in none of the Mn–Mn pairs at 4.94 Å, all at 5.05 Å and all at 5.24 Å", "energy_meV_per_magnetic_atom": -3.0}, {"order": "spins opposed in all of the Mn–Mn pairs at 4.94 Å, none at 5.05 Å and all at 5.24 Å", "energy_meV_per_magnetic_atom": -1.5}, {"order": "parallel spins", "energy_meV_per_magnetic_atom": 0}]}, "ground_state": {"method": "r²SCAN+U", "program": "dft", "energy_above_hull_meV_per_atom": 92}, "notes_on_the_results": {"notes": ["By their coarse meshes of k-points, the list's energies can be several meV off.", "Spins are parallel out to 4.94 Å, and opposed in all of the Mn–Mn pairs at 5.05 Å and in all at 5.12 Å. The spins form alternating (010) layers, 3.8 Å apart.", "This is the lowest state found from eight collinear starts. The list's distances and energies, per Mn, are from rougher runs with fewer k-points, on the structure relaxed from parallel spins. With the full k-points, and relaxed only where that promised a gain, this state lies 5.8 meV per Mn below parallel spins. Relaxing this order promised next to no gain, so its structure is the one to which the parallel start relaxed. The list leaves out further states, from −0.5 up.", "The electrons with a U may settle in several states, and this is the lowest that a search found in this cell."]}}